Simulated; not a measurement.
{"formula": "Zr2NiPtCu2In2", "space_group": "P-4m2", "property": "relaxed structure and formation energy", "method": {"name": "r²SCAN", "program": "dft", "known_error": "On alloys and other crystals with few anions or none in our tests, it missed measured formation enthalpies by 0.05 eV per atom and volumes by 1.5% on average. Its competing phases and elements may have used any of our builds. Put on one zero, their energies agreed within 0.13 meV per atom in nine of ten, but about one magnetic run in fifty ended in another state."}, "notes": ["A learned potential took the relaxation's first steps, and DFT finished it. No distortion of lower symmetry was looked for, except any that an order of spins or orbitals brings, so the crystal may be unstable against one.", "The values with spin–orbit coupling rest on a further run, with no atom moved. All the others leave it out.", "The hull is built from a list of measured and predicted phases of these elements, in the same method. Most of those were relaxed by a learned potential and then loosely by DFT, which in a few left the potential's cell as it was.", "In our tests the cohesive energies of 22 transition metals missed by 0.4 eV per atom on average, and a compound carries its elements' errors in proportion.", "The states at the Fermi level are averaged over about 0.1 eV.", "A label such as Cu1 counts that element's sites, in the structure's order.", "Our list of phases has no other structure of this formula, so none was compared."], "values": {"formation_energy_eV_per_atom": -0.517, "energy_above_hull_meV_per_atom": 22, "cohesive_energy_eV_per_atom": 4.8, "band_gap_eV": 0.0, "states_at_fermi_level_per_eV_per_atom": 0.35, "unenhanced_sommerfeld_coefficient_mJ_per_K2_per_mol_of_atoms": 0.83, "density_g_per_cm3": 9.96, "volume_Å3_per_atom": 16.53, "magnetic_order": "none", "formation_energy_with_spin_orbit_eV_per_atom": -0.513, "band_gap_with_spin_orbit_eV": 0.0, "states_at_fermi_level_with_spin_orbit_per_eV_per_atom": 0.36, "dimensions_of_bonding": 3, "is_polar": false, "nearest_neighbours_Å": {"Cu–In": 2.74, "Ni–In": 2.74, "Zr–Cu": 2.76, "Zr–Ni": 2.76, "Zr–Pt": 2.8}, "neighbours": {"Zr": "2 Ni at 2.76 Å, 4 Cu (2 at 2.76 and 2 at 2.80 Å), 2 Pt at 2.80 Å and 6 In (1 at 3.13, 4 at 3.19 and 1 at 3.36 Å)", "Ni": "4 In at 2.74 Å, 4 Zr at 2.76 Å and 6 Cu (4 at 3.19 and 2 at 3.25 Å)", "Pt": "4 Zr at 2.80 Å, 4 In at 2.82 Å and 6 Cu (4 at 3.19 and 2 at 3.25 Å)", "Cu1": "4 In at 2.74 Å, 4 Zr at 2.76 Å, 4 Ni at 3.19 Å and 2 Pt at 3.25 Å", "Cu2": "4 Zr at 2.80 Å, 4 In at 2.82 Å, 4 Pt at 3.19 Å and 2 Ni at 3.25 Å", "In": "2 Ni at 2.74 Å, 4 Cu (2 at 2.74 and 2 at 2.82 Å), 2 Pt at 2.82 Å and 6 Zr (1 at 3.13, 4 at 3.19 and 1 at 3.36 Å)"}, "lowest_mixture_of_other_formulas": [{"formula": "ZrNiCuIn", "space_group": "F-43m", "share_of_atoms": 0.5, "formation_energy_eV_per_atom": -0.379, "structure_is_from": "Alexandria"}, {"formula": "ZrPtIn", "space_group": "P-62c", "share_of_atoms": 0.375, "formation_energy_eV_per_atom": -0.932, "structure_is_by_analogy": true}, {"formula": "Cu", "share_of_atoms": 0.125}], "energy_above_that_mixture_meV_per_atom": 22}, "structure": {"cell": {"a": 4.514, "c": 6.491}, "sites": [["Zr", "2g", 0, 0.5, 0.2436], ["Ni", "1a", 0, 0, 0], ["Pt", "1c", 0.5, 0.5, 0.5], ["Cu", "1b", 0.5, 0.5, 0], ["Cu", "1d", 0, 0, 0.5], ["In", "2g", 0, 0.5, 0.7612]], "relaxed_in": "r²SCAN", "before_relaxation": {"source": "a calculated one from the Open Quantum Materials Database", "space_group": "P-4m2", "cell": {"a": 4.558, "c": 6.464}, "sites": [["Zr", "2g", 0, 0.5, 0.2429], ["Ni", "1a", 0, 0, 0], ["Pt", "1c", 0.5, 0.5, 0.5], ["Cu", "1b", 0.5, 0.5, 0], ["Cu", "1d", 0, 0, 0.5], ["In", "2g", 0, 0.5, 0.7588]]}}, "notes_on_the_results": {"notes": ["The formation energy is relative to ω-Zr (lower in r²SCAN than its usual form), ferromagnetic fcc Ni, fcc Pt, fcc Cu and tetragonal In.", "No lower state came from starting with parallel or opposed spins."]}, "run_times": {"relaxation_and_ground_state": ["The learned potential PET-OMat, first guess at the structure, which DFT may not use (8 atoms): 8 s on 4 vCPUs (Intel Xeon).", "r²SCAN single point, 9 runs: from 11 s (8 atoms, 256 k-points, light settings) to 45 s (16 atoms, 128 k-points, spin-polarised, light settings) on 4 vCPUs (AMD EPYC), summing to 3.5 min.", "r²SCAN single point (16 atoms, 128 k-points, spin-polarised, light settings): 18 s on 16 vCPUs (AMD EPYC).", "r²SCAN relaxation (8 atoms, 256 k-points, 4 steps): 19 s on 4 vCPUs (AMD EPYC).", "r²SCAN relaxation (8 atoms, 640 k-points, 4 steps): 13 s on 16 vCPUs (AMD EPYC).", "r²SCAN single point with band energies (8 atoms, 360 k-points, bands at 160 k-points): 29 s on 4 vCPUs (AMD EPYC).", "r²SCAN single point with density of states (8 atoms, 245 k-points, 1,960-point k-mesh for the density of states): 19 s on 4 vCPUs (AMD EPYC).", "r²SCAN+SOC single point with density of states (8 atoms, 245 k-points, 1,960-point k-mesh for the density of states): 31 s on 16 vCPUs (AMD EPYC).", "Together these used 36 vCPU-minutes."]}}